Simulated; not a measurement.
{"formula": "Pd5Pt4Ga4", "space_group": "I4/m", "property": "Bader charges", "method": {"name": "r²SCAN, with Bader's analysis of the density", "program": "our DFT code", "known_error": "In our tests on over 100 crystals, our DFT code's and VASP's mean charges of an element differed by 0.01 e in the median, and by about 0.3 e at most, in perchlorates, where our DFT code's match a calculation with all the electrons."}, "notes": ["Sites are numbered by element in the order of the structure's list, and are given only where an element's atoms differ by 0.05 e or more.", "A Bader charge is not an oxidation state: in a salt it's usually smaller, and in an alloy it also counts how the atoms share the space.", "Our own script averages the atoms' charges, and gives any maximum of the density on a bond between two like atoms of a non-metal or metalloid to those atoms.", "Electrons between the atoms, as in an electride, count as an atom's unless the density has a maximum there.", "The values leave out spin–orbit coupling."], "values": {"mean_charges_e": {"Pd": -0.25, "Pt": -0.49, "Ga": 0.8}, "charges_of_unlike_sites_e": {"Pd1": -0.39, "Pd2": -0.22}, "mean_basin_volumes_Å3": {"Pd": 15.8, "Pt": 17.7, "Ga": 10.7}}, "structure": {"cell": {"a": 9.755, "c": 4.046}, "sites": [["Pd", "2a", 0, 0, 0], ["Pd", "8h", 0.3164, 0.4001, 0], ["Pt", "8h", 0.1061, 0.6055, 0], ["Ga", "8h", 0.1058, 0.238, 0]], "relaxed_in": "r²SCAN", "starting_structure": "a calculated one from the Alexandria database"}, "ground_state": {"method": "r²SCAN", "program": "our DFT code", "energy_above_hull_meV_per_atom": 33, "magnetic_order": "none"}, "run_times": {"this_property": ["Our DFT code, r²SCAN single point with Bader charges (13 atoms, 648 k-points): 20 s on 16 vCPUs (AMD EPYC)."]}}